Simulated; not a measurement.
{"formula": "CaBi2HfO6", "space_group": "R3", "property": "point defect", "of": {"defect": "Pb on Bi's site", "site": ["Bi", "3a", 0, 0, 0.7148]}, "method": {"name": "HSE06 supercell at one k-point, with the atoms held where r²SCAN left them after a search in PBEsol, and corrected for its size", "program": "VASP 6.6.1, with our DFT code for the band gap and the permittivities, and pydefect 0.10.1 for the correction"}, "notes": ["Spin–orbit coupling is left out, and could move a level in the 6p shell of Pb by half an eV or more, though hardly one in its 6s shell.", "Only the nearest neighbours are listed, so longer bonds may be left out.", "In such a compound of Bi, HSE06's gap may be too wide as well as too narrow, and the levels' depths err with it.", "The remaining notes are on the crystal's structure and ground state.", "With spin–orbit coupling a gap in r²SCAN is usually too narrow, so it needn't be nearer the real one than the gap without."], "caution": "Some of these results are doubtful; see the notes after them.", "values": {"host_band_gap_eV": 4.29, "stable_charges": null, "transition_levels": [{"charges": "+1/-1", "above_valence_band_eV": null, "below_conduction_band_eV": null}]}, "structure": {"cell": {"a": 5.913, "c": 14.847}, "sites": [["Ca", "3a", 0, 0, 0], ["Bi", "3a", 0, 0, 0.2172], ["Bi", "3a", 0, 0, 0.7148], ["Hf", "3a", 0, 0, 0.5053], ["O", "9b", 0.0123, 0.4195, 0.78], ["O", "9b", 0.0284, 0.7519, 0.6079]], "relaxed_in": "r²SCAN", "starting_structure": "a calculated one from the Alexandria database"}, "ground_state": {"method": "r²SCAN", "program": "our DFT code", "energy_above_hull_meV_per_atom": 54, "magnetic_order": "none"}, "notes_on_the_results": {"notes": ["Charges from +1 to −1 were calculated, in a supercell of 60 atoms whose images lie 10.3 Å apart. There, at one mean-value k-point, away from Γ, VASP relaxed ten defect structures with PBEsol, and then, with r²SCAN, the best at each charge that the defect held. A relaxation stops, often at its first step in the second functional, once it is predicted to gain under 4 meV more in the first or 8 meV in the second, and that gain is counted. One that runs out of steps may have up to 50 meV left. The size correction (after Kumagai and Oba) uses a static permittivity of 24 to 36 by axis. Of two sites it is on the one that is lowest at a charge of −1, by 0.05 eV in PBEsol. Its other charges were started only there, and on another site its levels may differ.", "VASP then ran HSE06 on two of the defect's structures and on the perfect cell, with the atoms held. Those are the states that were stable in r²SCAN or might become so, and the hybrid hasn't tested any other charge. The valence-band top is the perfect cell's highest level, moved by r²SCAN's step from its k-point to the true top, and the gap of 4.3 eV is HSE06's by our DFT code. These values leave out spin–orbit coupling, which narrows the ground state's gap by 0.59 eV.", "The study in r²SCAN has these doubts. At a charge of +1, but for the move of the valence-band top to HSE06's, holes are bound hardly more deeply than in the perfect crystal, if at all, and may lie on the host. So that charge isn't counted. Whether a charge more positive than 0 is stable isn't known, since that turns on an energy that this method can't give. The hybrid ran only on its structures, so a level beside a charge of +1 isn't settled here either.", "As the Fermi level rises through the gap, the defect's charge seems to go from +1 to −1. (+1/−1) isn't settled: at a charge of 0, the search for a trapped hole found only one that has at most a quarter of its orbital on any one atom, and whose depth this method can't give. Such a carrier can still be a small polaron that one atom shares with its neighbours. By r²SCAN or r²SCAN+rVV10, with the self-interaction taken out, most that we examined had over two thirds of their orbital on seven atoms. Whatever that state's energy, the charges +1 and −1 cross 1.03 eV above the valence-band top and 3.25 eV below the conduction-band bottom, so the acceptor level is at least that deep. The charge of +1 may not be stable at all, since the state at a charge of 0 may lie lower.", "Counting from the valence-band top, the study from r²SCAN's energies, in the same gap, has (+1/−1) unsettled at 1.06 eV. Not all of that study's levels are settled.", "At a charge of −1, it has 6 O at 2.43 to 2.67 Å, where Bi had 6 O at 2.22 to 2.63 Å. At a charge of +1, it has 6 O at 2.25 to 2.28 Å, where Bi had 6 O at 2.22 to 2.63 Å.", "The remaining notes are on the crystal's structure and ground state.", "Without spin–orbit coupling, a wide gap in r²SCAN of an oxide of Bi is typically within about 10% of the measured edge of absorption."], "on_the_method": {"known_error": "Only two deep acceptors' levels were checked, which were 0.06 and 0.13 eV deeper than measured."}}, "run_times": {"this_property": ["Our DFT code, r²SCAN single point (10 atoms, 4×4×4 k-mesh): 7 s on 4 vCPUs (AMD EPYC).", "Our DFT code, HSE06 single point with band energies (10 atoms, 50 k-points, bands at 2 k-points): 36 s on 16 vCPUs (AMD EPYC).", "Our DFT code, r²SCAN single point with band energies (10 atoms, 5×5×5 k-mesh, bands at 4 k-points): 10 s on 4 vCPUs (AMD EPYC).", "Our DFT code, r²SCAN DFPT Γ-point phonons, permittivity and Born charges with their ground state (10 atoms, 4×4×4 k-mesh, further k-points of its own for the field's response): 26 s on 16 vCPUs (AMD EPYC).", "pydefect, finite-size charge corrections, 19 runs: 2 to 3 s each on 4 vCPUs (AMD EPYC), summing to 52 s.", "Its runs, timed or not, include those on the perfect crystal, and the semilocal search for the defect's structures."]}}